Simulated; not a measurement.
{"formula": "DyBi2O4Br", "space_group": "P4/mmm", "property": "elastic stiffness", "method": {"name": "r²SCAN, from the stresses under strains of about 1% with the atoms relaxed, at 0 K", "program": "our DFT code", "known_error": "In our tests of r²SCAN on semiconductors and insulators without moments, the bulk modulus was typically 6% from the measured one (167 crystals), and the shear modulus 4%, mostly too high (57)."}, "notes": ["The constants are the independent ones, in Voigt's notation, with x along a and y in the plane of a and b.", "The first three moduli are a polycrystal's, as Hill's means of Reuss's and Voigt's bounds, and they give the sound speeds and the Debye temperature. The hydrostatic bulk modulus is a single crystal's, in the limit of zero pressure. The minimum conductivity is Cahill's estimate of what vibrations alone would carry in the same solid fully disordered, at high temperature, and isn't the crystal's.", "An elastically stable crystal can still have unstable vibrations.", "With 4f held in the core, any softening from those electrons' order or their response to a strain is left out. In our tests on 19 such crystals of trivalent lanthanides, eight of them elements, the bulk modulus was typically 4% from the measured one.", "The values leave out spin–orbit coupling.", "The remaining notes are on the crystal's structure and ground state.", "Dy is calculated as trivalent, with its 4f electrons held in the core, so their moment and levels are left out. Its PAW file is pslibrary's, regenerated with an added f projector that was set by agreement with VASP.", "The gap in r²SCAN is typically 20 to 30% too narrow, by our tests.", "With spin–orbit coupling a gap in r²SCAN is usually too narrow, so it needn't be nearer the real one than the gap without.", "The ground state's values with spin–orbit coupling are our DFT code's without it, plus the changes that VASP finds in r²SCAN, since our DFT code can't add it with our PAW files that hold 4f electrons in the core."], "caution": "The crystal's structure or ground state is in some doubt; see the notes after the results.", "values": {"bulk_modulus_GPa": 75.4, "shear_modulus_GPa": 42.2, "young_modulus_GPa": 107, "poisson_ratio": 0.26, "elastically_stable": true, "elastic_constants_GPa": {"C11": 176, "C12": 93.1, "C13": 32.8, "C33": 84.3, "C44": 27.1, "C66": 88.9}, "density_g_per_cm3": 8.65, "hydrostatic_bulk_modulus_GPa": 67.0, "bulk_modulus_bounds_GPa": [67.0, 83.7], "shear_modulus_bounds_GPa": [37.4, 47.1], "universal_anisotropy_index": 1.5, "bulk_over_shear_modulus": 1.78, "young_moduli_along_x_y_z_GPa": [123, 123, 76.3], "linear_compressibilities_along_x_y_z_per_TPa": [2.51, 2.51, 9.91], "longitudinal_sound_speed_km_per_s": 3.9, "transverse_sound_speed_km_per_s": 2.21, "mean_sound_speed_km_per_s": 2.46, "debye_temperature_K": 282, "minimum_lattice_thermal_conductivity_W_per_m_K": 0.69}, "structure": {"cell": {"a": 3.876, "c": 9.256}, "sites": [["Dy", "1a", 0, 0, 0], ["Bi", "2h", 0.5, 0.5, 0.2677], ["O", "4i", 0, 0.5, 0.1485], ["Br", "1b", 0, 0, 0.5]], "relaxed_in": "r²SCAN", "starting_structure": "a measured one from the Crystallography Open Database"}, "ground_state": {"method": "r²SCAN", "program": "our DFT code", "energy_above_hull_meV_per_atom": 0, "magnetic_order_without_4f_moments": "none"}, "notes_on_the_results": {"notes": ["The remaining notes are on the crystal's structure and ground state.", "The ground state's band edges weren't searched for again with spin–orbit coupling, so its gap with that may be too wide."]}, "run_times": {"this_property": ["Our DFT code, r²SCAN relaxation in a fixed cell for the elastic constants (8 atoms, 128 k-points, 5 steps): 11 s on 16 vCPUs (AMD EPYC).", "Our DFT code, r²SCAN relaxation in a fixed cell for the elastic constants, 4 runs (8 atoms, 128 k-points): from 8 s (1 step) to 32 s (4 steps) on 4 vCPUs (AMD EPYC), summing to 91 s.", "Together these used 9.0 vCPU-minutes."]}}